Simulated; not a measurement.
{"formula": "Zn5Te4S", "space_group": "Imm2", "property": "point defect", "of": {"defect": "Fe on Zn's site", "site": ["Zn", "2a", 0, 0, 0]}, "method": {"name": "HSE06 supercell at one k-point, with the atoms held where r²SCAN+rVV10 left them after a search in PBEsol, and corrected for its size", "program": "VASP 6.6.1, with our DFT code for the band gap and the permittivities, and pydefect 0.10.1 for the correction", "known_error": "Twelve levels of V to Ni in five semiconductors, none an oxide or halide, lay 0.2 eV too near the valence band on average and up to 0.75."}, "notes": ["Charges from +2 to −2 were calculated, in a supercell of 50 atoms whose images lie 10.3 Å apart. There, at one mean-value k-point, away from Γ, VASP relaxed 28 defect structures with PBEsol, and then, with r²SCAN+rVV10, the best at each charge that the defect held. A relaxation stops, often at its first step in the second functional, once it is predicted to gain under 4 meV more in the first or 8 meV in the second, and that gain is counted. One that runs out of steps may have up to 50 meV left. The size correction (after Kumagai and Oba) uses a static permittivity of 10.1 to 10.5 by axis. Of three sites it is on the one that is lowest at a charge of 0, by 0.09 and 0.12 eV in PBEsol. Its other charges were started only there, and on another site its levels may differ.", "Where Fe has a partly filled d or f shell, its levels are less sure, since its structures and spins come from semilocal functionals, and a hybrid too can misplace such a shell.", "An electron that might trap itself beside it wasn't sought. Only the nearest neighbours are listed, so longer bonds may be left out.", "The remaining notes are on the crystal's structure and ground state.", "The gap in r²SCAN+rVV10 is typically 20 to 30% too narrow, by our tests.", "With spin–orbit coupling a gap in r²SCAN+rVV10 is usually too narrow, so it needn't be nearer the real one than the gap without."], "structure": {"cell": {"a": 4.204, "b": 21.059, "c": 5.909}, "sites": [["Zn", "2a", 0, 0, 0], ["Zn", "4d", 0, 0.2007, 0.0522], ["Zn", "4d", 0, 0.4113, 0.0535], ["Te", "4d", 0, 0.0953, 0.2894], ["Te", "4d", 0, 0.3048, 0.2916], ["S", "2b", 0, 0.5, 0.2928]], "relaxed_in": "r²SCAN+rVV10", "starting_structure": "a calculated one, made by putting other elements into a structure from the Materials Project or the Crystallography Open Database and relaxing it with the learned potential PET-OMat"}, "values": {"host_band_gap_eV": 1.97, "stable_charges": [0, -1], "transition_levels": [{"charges": "0/-1", "above_valence_band_eV": 1.84, "below_conduction_band_eV": 0.13}]}, "ground_state": {"method": "r²SCAN+rVV10", "program": "our DFT code", "energy_above_hull_meV_per_atom": 30, "magnetic_order": "none"}, "notes_on_the_results": {"notes": ["VASP then ran HSE06 on four of the defect's structures and on the perfect cell, with the atoms held. Those are the states that were stable in r²SCAN or might become so, with any other spin that lay lowest in PBEsol but that neither of the two could hold, and the hybrid hasn't tested any other charge. The valence-band top is the perfect cell's highest level, moved by r²SCAN's step from its k-point to the true top, and the gap of 2.0 eV is HSE06's by our DFT code. These values leave out spin–orbit coupling, which narrows the ground state's gap by 0.16 eV.", "As the Fermi level rises through the gap, the defect's charge goes from 0 to −1. (0/−1) lies 1.84 eV above the valence-band top and 0.13 eV below the conduction-band bottom. No positive state was found to be stable in the gap (though the crossing (+1/0) lies only 0.46 eV inside the valence band).", "Counting from the valence-band top, the study from r²SCAN+rVV10's energies, in the same gap, has (+1/0) at 0.04 eV; (0/−1) at 1.52 eV.", "At a charge of 0, with four unpaired electrons and 96% of the atoms' spin on one Fe, it has 2 S at 2.39 Å and 2 Te at 2.69 Å, where Zn had 2 S at 2.43 Å and 2 Te at 2.64 Å. At a charge of −1, with three unpaired electrons and 99% of the atoms' spin on one Fe, it has 2 S at 2.39 Å and 2 Te at 2.63 Å, where Zn had 2 S at 2.43 Å and 2 Te at 2.64 Å.", "In HSE06 some of the charge is in a band at a charge of +2, so that state is left out."]}, "run_times": {"this_property": ["Our DFT code, r²SCAN single point, 2 runs (10 atoms): 11 s (40 k-points) and 23 s (200 k-points) on 4 vCPUs (AMD EPYC).", "Our DFT code, r²SCAN single point with band energies, 3 runs (10 atoms): from 10 s (40 k-points, bands at 8 k-points) to 23 s (40 k-points, bands at 60 k-points) on 4 vCPUs, summing to 46 s.", "Our DFT code, HSE06 single point with band energies (10 atoms, 48 k-points, bands at 1 k-point): 91 s on 16 vCPUs (AMD EPYC).", "Our DFT code, r²SCAN DFPT Γ-point phonons, permittivity and Born charges with their ground state (10 atoms, 64 k-points, 432-point k-mesh for the density and further k-points of its own for the field's response): 7.2 min on 4 vCPUs (Intel Xeon Platinum 8488C).", "pydefect, finite-size charge corrections, 29 runs: 2 to 3 s each on 4 vCPUs, summing to 59 s.", "Its runs, timed or not, include those on the perfect crystal, and the semilocal search for the defect's structures."]}}